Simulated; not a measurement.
{"formula": "C12H14Cl2N2OS", "space_group": "P-1", "property": "spin–orbit splittings at the band edges", "method": {"name": "r²SCAN with spin–orbit coupling", "program": "dft", "known_error": "In our tests on 11 semiconductors with no atom heavier than tellurium, r²SCAN's split-off energies were typically 5% under the measured ones (in Carrier and Wei, arXiv:cond-mat/0403409), while its gaps are usually too narrow, and its spin splittings have had only one test against measurement (Sakano et al., arXiv:1205.3005)."}, "notes": ["The bands, and so the gap, were made self-consistent with spin–orbit coupling, with no atom moved.", "The crystal has an inversion, which with time reversal keeps every level twofold, so no band's spins are split.", "Coordinates of k are in the reciprocal axes of the conventional cell.", "The remaining notes are on the crystal's structure and ground state.", "In a crystal of molecules, the gap in r²SCAN+rVV10 was typically 35 to 45% narrower than by G₀W₀ in our tests."], "structure": {"cell": {"a": 5.641, "b": 10.492, "c": 11.643, "alpha": 89.8, "beta": 86.1, "gamma": 78.21}, "sites": [["C", "2i", 0.0083, 0.2666, 0.4485], ["C", "2i", 0.0288, 0.886, 0.7021], ["C", "2i", 0.0961, 0.8315, 0.5924], ["C", "2i", 0.152, 0.1573, 0.2305], ["C", "2i", 0.1851, 0.3084, 0.3785], ["C", "2i", 0.2059, 0.4663, 0.7718], ["C", "2i", 0.2262, 0, 0.8389], ["C", "2i", 0.2569, 0.2269, 0.7892], ["C", "2i", 0.2602, 0.2542, 0.2702], ["C", "2i", 0.2607, 0.366, 0.9656], ["C", "2i", 0.3314, 0.3472, 0.8365], ["C", "2i", 0.392, 0.6724, 0.1878], ["H", "2i", 0.0091, 0.4821, 0.7873], ["H", "2i", 0.0428, 0.6928, 0.4662], ["H", "2i", 0.068, 0.3672, 0.9852], ["H", "2i", 0.1306, 0.0677, 0.6849], ["H", "2i", 0.2104, 0.112, 0.147], ["H", "2i", 0.249, 0.4559, 0.6793], ["H", "2i", 0.2644, 0.5528, 0.8019], ["H", "2i", 0.2963, 0.4595, 0.9927], ["H", "2i", 0.2946, 0.7577, 0.1442], ["H", "2i", 0.3652, 0.2912, 0.0178], ["H", "2i", 0.3322, 0.5865, 0.1573], ["H", "2i", 0.3419, 0.6833, 0.2799], ["H", "2i", 0.3825, 0.1195, 0.9309], ["H", "2i", 0.4052, 0.2849, 0.2187], ["O", "2i", 0.1714, 0.2264, 0.6952], ["N", "2i", 0.1296, 0.9896, 0.7384], ["N", "2i", 0.2958, 0.1173, 0.8572], ["S", "2i", 0.267, 0.8856, 0.9403], ["Cl", "2i", 0.3082, 0.8894, 0.5035], ["Cl", "2i", 0.3192, 0.4301, 0.4284]], "relaxed_in": "r²SCAN+rVV10", "starting_structure": "a measured one from the Crystallography Open Database"}, "values": {"r²SCAN_gap_without_the_coupling_eV": 3.02, "r²SCAN_gap_with_the_coupling_eV": 3.02, "valence_top_at": "zone-boundary point k = (0.5, 0.5, 0)", "conduction_bottom_at": "zone-boundary point k = (0.5, 0.5, 0)", "valence_spin_splitting_meV": 0, "valence_spin_splitting_coefficient_α_eV_Å": 0, "conduction_spin_splitting_meV": 0, "conduction_spin_splitting_coefficient_α_eV_Å": 0}, "ground_state": {"method": "r²SCAN+rVV10", "program": "dft", "energy_above_hull_meV_per_atom": 233, "magnetic_order": "none"}, "notes_on_the_results": {"notes": ["Without the coupling, neither edge is a threefold level that lies clear of the other bands, so no split-off energy is given."]}, "run_times": {"this_property": ["r²SCAN single point, 2 runs (64 atoms): 10 s (16 k-points) and 30 s (72 k-points) on 16 vCPUs (Intel Xeon).", "r²SCAN single point with band energies, 3 runs (64 atoms, 16 k-points): from 7 s (bands at 24 k-points) to 62 s (bands at 80 k-points) on 16 vCPUs, summing to 98 s.", "r²SCAN+SOC single point with band energies (64 atoms, 16 k-points, with a search for the band edges over many further k-points): 33 s on 16 vCPUs (Intel Xeon).", "Together these used 46 vCPU-minutes."]}}